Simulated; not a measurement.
{"formula": "TlBa2LaCu2O7", "space_group": "Pmm2", "property": "Bader charges", "method": {"name": "r²SCAN+U (U = 3 eV on Cu), with Bader's analysis of the density", "program": "our DFT code", "known_error": "In our tests on over 100 crystals, our DFT code's and VASP's mean charges of an element differed by 0.01 e in the median, and by about 0.3 e at most, in perchlorates, where our DFT code's match a calculation with all the electrons."}, "notes": ["A Bader charge is not an oxidation state: in a salt it's usually smaller, and in an alloy it also counts how the atoms share the space.", "Our own script averages the atoms' charges, and gives any maximum of the density on a bond between two like atoms of a non-metal or metalloid to those atoms.", "The values leave out spin–orbit coupling.", "The remaining notes are on the crystal's structure and ground state.", "In our tests on ten oxides and oxychlorides of divalent Cu, the gap in r²SCAN with a U missed measured ones by 0.4 eV on average, and was from 1.0 too narrow to 0.4 too wide.", "r²SCAN+U can choose the wrong magnetic order, or give one to a crystal that really has none.", "Where Cu is beyond divalent, the gap and the moments can be false: r²SCAN with a U gave both to LaCuO₃, whose films are paramagnetic metals (Wang et al., arXiv:2504.07369, 2025)."], "values": {"mean_charges_e": {"Tl": 1.36, "Ba": 1.57, "La": 2.12, "Cu": 1.09, "O": -1.26}, "mean_basin_volumes_Å3": {"Tl": 19.9, "Ba": 22.3, "La": 17.0, "Cu": 10.3, "O": 13.3}}, "structure": {"cell": {"a": 3.916, "b": 12.624, "c": 3.944}, "sites": [["Tl", "1a", 0, 0, 0], ["Ba", "2h", 0.5, 0.2043, 0.4399], ["La", "1d", 0.5, 0.5, 0.4404], ["Cu", "2g", 0, 0.3588, 0.9398], ["O", "1c", 0.5, 0, 0.3187], ["O", "2g", 0, 0.1652, 0.9215], ["O", "2g", 0, 0.3749, 0.4397], ["O", "2h", 0.5, 0.3757, 0.9414]], "relaxed_in": "r²SCAN+U (U = 3 eV on Cu)", "starting_structure": "a calculated one from the Materials Project"}, "ground_state": {"method": "r²SCAN+U", "program": "our DFT code", "energy_above_hull_meV_per_atom": 0, "magnetic_order": "antiferromagnetic"}, "run_times": {"this_property": ["Our DFT code, r²SCAN+U single point with Bader charges (26 atoms, 100 k-points, spin-polarised): 3.0 min on 16 vCPUs (Intel Xeon)."]}}